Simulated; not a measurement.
{"formula": "AgPdP2O7", "space_group": "C2", "property": "phonon spectrum", "method": {"name": "harmonic phonons by finite displacements in r²SCAN", "program": "Our DFT code for the forces and phonopy 4.13 for the interpolation, with our own scripts for the force constants and sums", "known_error": "In our tests of r²SCAN, 11 of 136 crystals with a measured structure had an imaginary mode, and in 7 crystals whose lowest mode was at 20i to 73i cm⁻¹, VASP's lay within 9 cm⁻¹ of it."}, "notes": ["The force constants are from frozen waves at 6 distinct wavevectors, on a superlattice that is at least 8 Å across.", "The zone's boundary is listed only where a wave doubles the cell.", "The dispersion's lines are in the reciprocal axes of the conventional cell, and run from Γ up to the wave that doubles the primitive cell. A point with * is interpolated, which is least sure for the lowest branches, and can make a real mode imaginary. On a superlattice under 10 Å across, a low mode with * can be off by half or more, as one was in our test of HfVGe. Without the LO–TO splitting, its longitudinal modes may be too low at ζ = 0, and any interpolated point is less sure.", "A negative frequency is an imaginary one.", "Wavevectors q are in the reciprocal axes of the conventional cell. After ≡ comes the shortest equivalent one.", "The remaining notes are on the crystal's structure and ground state.", "r²SCAN can choose the wrong magnetic order, or give one to a crystal that really has none."], "caution": "Some of these results are doubtful; see the notes after them.", "structure": {"cell": {"a": 6.896, "b": 8.82, "c": 4.496, "beta": 104.25}, "sites": [["Ag", "2a", 0, 0, 0], ["Pd", "2a", 0, 0.3873, 0], ["P", "4c", 0.2039, 0.7105, 0.4167], ["O", "2b", 0, 0.7585, 0.5], ["O", "4c", 0.1361, 0.2023, 0.2756], ["O", "4c", 0.1861, 0.5582, 0.2613], ["O", "4c", 0.2418, 0.8448, 0.2242]], "relaxed_in": "r²SCAN", "starting_structure": "a calculated one from the Open Quantum Materials Database"}, "values": {"has_imaginary_modes": true, "most_imaginary_frequency_cm-1": -86, "most_imaginary_at": "q = (1, 0, 0) ≡ (0, 1, 0)", "highest_frequency_cm-1": 1120, "optical_frequencies_at_gamma_cm-1": [64, 109, 124, 134, 134, 155, 166, 188, 248, 249, 332, 334, 346, 346, 392, 414, 461, 480, 482, 508, 555, 563, 689, 893, 965, 966, 1010, 1033, 1085, 1112], "frequencies_at_zone_boundary_cm-1": {"q = (1, 0, 0) ≡ (0, 1, 0)": [-86, 51, 75, 111, 124, 128, 132, 141, 145, 174, 190, 201, 202, 243, 274, 341, 360, 403, 407, 471, 480, 483, 520, 560, 583, 697, 894, 961, 967, 1013, 1036, 1082, 1097], "q = (0, 0, 1/2)": [-80, 64, 94, 109, 120, 124, 133, 141, 154, 175, 191, 208, 213, 236, 259, 329, 336, 380, 403, 472, 481, 504, 530, 573, 573, 692, 895, 959, 1000, 1009, 1035, 1078, 1104], "q = (1, 0, 1/2) ≡ (0, 1, 1/2)": [47, 74, 80, 91, 100, 107, 125, 143, 160, 178, 191, 245, 268, 303, 322, 329, 357, 382, 412, 460, 475, 500, 520, 560, 568, 693, 901, 959, 965, 1012, 1036, 1076, 1119], "q = (1/2, 1/2, 1/2)": [50, 69, 81, 92, 100, 129, 137, 149, 155, 186, 198, 203, 232, 285, 302, 319, 349, 386, 410, 461, 482, 510, 535, 563, 572, 688, 887, 955, 977, 1016, 1038, 1097, 1114], "q = (1/2, 1/2, 0)": [53, 64, 82, 99, 117, 123, 136, 153, 162, 165, 189, 209, 227, 279, 323, 330, 357, 398, 406, 472, 474, 486, 542, 563, 568, 686, 898, 952, 980, 1007, 1043, 1104, 1110]}, "dispersion_cm-1": {"(ζ, 0, 0)": {"ζ = 0": [0, 0, 0, 64, 109, 125, 134, 134, 155, 166, 188, 248, 249, 332, 334, 346, 346, 392, 414, 461, 480, 482, 508, 555, 563, 689, 893, 965, 966, 1010, 1033, 1085, 1112], "ζ = 1/2*": [36, 58, 75, 89, 115, 127, 133, 139, 159, 165, 193, 217, 247, 273, 301, 332, 358, 395, 406, 474, 475, 488, 539, 561, 568, 689, 901, 954, 978, 1011, 1046, 1104, 1107], "ζ = 1": [-86, 51, 75, 111, 124, 128, 132, 141, 145, 174, 190, 201, 202, 243, 274, 341, 360, 403, 407, 471, 480, 483, 520, 560, 583, 697, 894, 961, 967, 1013, 1036, 1082, 1097]}, "(0, ζ, 0)": {"ζ = 0": [0, 0, 0, 64, 109, 125, 134, 134, 155, 166, 188, 248, 249, 332, 334, 346, 346, 392, 414, 461, 480, 482, 508, 555, 563, 689, 893, 965, 966, 1010, 1033, 1085, 1112], "ζ = 1/2*": [27, 61, 71, 75, 113, 120, 138, 145, 159, 176, 184, 223, 228, 285, 314, 343, 353, 396, 410, 471, 477, 477, 516, 559, 576, 690, 891, 965, 965, 1008, 1033, 1083, 1108], "ζ = 1": [-86, 51, 75, 111, 124, 128, 132, 141, 145, 174, 190, 201, 202, 243, 274, 341, 360, 403, 407, 471, 480, 483, 520, 560, 583, 697, 894, 961, 967, 1013, 1036, 1082, 1097]}, "(0, 0, ζ)": {"ζ = 0": [0, 0, 0, 64, 109, 125, 134, 134, 155, 166, 188, 248, 249, 332, 334, 346, 346, 392, 414, 461, 480, 482, 508, 555, 563, 689, 893, 965, 966, 1010, 1033, 1085, 1112], "ζ = 1/4*": [48, 63, 75, 86, 107, 122, 123, 140, 148, 168, 201, 229, 246, 261, 299, 335, 343, 384, 407, 470, 476, 498, 520, 563, 569, 691, 895, 962, 983, 1008, 1035, 1083, 1107], "ζ = 1/2": [-80, 64, 94, 109, 120, 124, 133, 141, 154, 175, 191, 208, 213, 236, 259, 329, 336, 380, 403, 472, 481, 504, 530, 573, 573, 692, 895, 959, 1000, 1009, 1035, 1078, 1104]}}, "density_of_states": {"bin_width_cm-1": 100, "percent_of_modes": [11, 21, 10, 12, 11, 11, 3, 0, 3, 6, 9, 3], "percent_imaginary": 0.6}, "mean_frequency_cm-1": null, "zero_point_energy_meV_per_atom": null, "vibrational_entropy_J_per_K_mol_atoms": null, "isochoric_heat_capacity_J_per_K_mol_atoms": null}, "ground_state": {"method": "r²SCAN", "program": "our DFT code", "energy_above_hull_meV_per_atom": 40, "magnetic_order": "antiferromagnetic"}, "notes_on_the_results": {"notes": ["With so small a gap the electrons are smeared by 0.15 eV, as a metal's are, which can put some of them across it.", "The band gap in r²SCAN is too small for Born charges, so the LO–TO splitting is left out near Γ, and the top of each band of modes may be too low. So may the highest frequency, and any gap between the bands may be too wide or not be real.", "There are imaginary modes at 2 of the 6 wavevectors that were calculated. The lowest calculated mode is 86i cm⁻¹ at the zone-boundary point q = (1, 0, 0) ≡ (0, 1, 0). It has 71% of its kinetic energy on O and 23% on P, and moves the atoms mostly along b. O moves furthest. So the crystal would distort at 0 K, unless zero-point motion prevents it. Heat can make such a structure stable, which harmonic phonons can't show.", "The sums over the modes don't count as values, since they need every mode to be real. With every imaginary mode, which is 0.6% of all, taken as a real one of the same size, the sums over the zone give a mean frequency of 445 cm⁻¹, a zero-point energy of 82.8 meV per atom, and at 298 K an entropy of 19.9 and a heat capacity of 17.1 J/(K·mol of atoms). The lowest gap in the spectrum runs from 360 to 380 cm⁻¹.", "The forces are those of its calculated antiferromagnetic order at 0 K.", "The remaining notes are on the crystal's structure and ground state.", "Without a U, the gap in r²SCAN of a compound with moments on an open d shell can be several times too narrow."]}, "run_times": {"this_property": ["Our DFT code, r²SCAN single point, 155 runs (spin-polarised): from 20 s (22 atoms, 288 k-points) to 4.7 min (44 atoms, 144 k-points) on 16 vCPUs, summing to 4.4 h.", "phonopy, phonon spectrum and thermal properties from given force constants (11 atoms): 2 s on 4 vCPUs (AMD EPYC).", "phonopy, phonon density of states from given force constants (11 atoms): 1 s on 4 vCPUs (AMD EPYC).", "phonopy, phonon dispersion from given force constants (11 atoms): 1 s on 4 vCPUs (AMD EPYC).", "Together these used 70 vCPU-hours."]}}